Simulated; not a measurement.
{"formula": "CsPb2HgBr8", "space_group": "P-1", "property": "magnetic ground state among collinear orders", "method": {"name": "r²SCAN+rVV10", "program": "dft", "known_error": "On oxides and halides that come out as metals without a U in our tests, it told rightly whether a magnet has a net moment or is an antiferromagnet in 25 of 44, and gave moments to 32 of 38 that have no magnetic order. Its competing phases and elements may have used any of our builds. Put on one zero, their energies agreed within 0.13 meV per atom in nine of ten, but about one magnetic run in fifty ended in another state."}, "notes": ["The moments are spins alone, and a site's is that within a sphere whose radius is about 0.4 of its atom's shortest bond.", "A label such as Br3 counts that element's sites, in the structure's order.", "The values with spin–orbit coupling rest on a further run, with no atom moved and the spins started along c. All the others leave it out.", "The polarisation is averaged over about 0.1 eV.", "Without a U, r²SCAN+rVV10 can turn an insulating oxide or halide with moments into a metal.", "r²SCAN+rVV10 can give a metal moments that are too large, or that the real one lacks, and can choose the wrong order."], "caution": "Some of these results are doubtful; see the notes after them.", "values": {"magnetic_order": "ferromagnetic", "kind_of_order_is_decided_in_this_method": false, "net_moment_μB_per_formula_unit": 0.12, "magnetisation_T": 0.003, "site_moments_μB": {"Br3": 0.05}, "spin_polarisation_at_fermi_level_percent": 1, "with_spin_orbit": {"net_spin_moment_μB_per_formula_unit": 0.2}, "without_it_on_the_same_k_points": {"net_spin_moment_μB_per_formula_unit": 0.2}, "list_of_orders": [{"order": "parallel spins", "energy_meV_per_magnetic_atom": 0}, {"order": "no moments", "energy_meV_per_magnetic_atom": 5.3}]}, "structure": {"cell": {"a": 5.896, "b": 7.668, "c": 9.348, "alpha": 89.76, "beta": 108.97, "gamma": 95.48}, "sites": [["Cs", "1a", 0, 0, 0], ["Pb", "2i", 0.3144, 0.584, 0.6822], ["Hg", "1b", 0, 0, 0.5], ["Br", "2i", 0.1477, 0.7652, 0.3672], ["Br", "2i", 0.2214, 0.3157, 0.3821], ["Br", "2i", 0.2514, 0.5025, 0.0055], ["Br", "2i", 0.3904, 0.9404, 0.7837]], "relaxed_in": "r²SCAN+rVV10", "starting_structure": "a calculated one from the Alexandria database"}, "ground_state": {"method": "r²SCAN+rVV10", "program": "dft", "energy_above_hull_meV_per_atom": 50}, "notes_on_the_results": {"notes": ["By their coarse meshes of k-points, the list's energies can be several meV off.", "The crystal's relaxation moved far from the starting structure.", "The magnetic order is undecided, since no order with opposed spins was tried. The values are for parallel spins.", "This is the lowest state found from two collinear starts. The list's distances and energies, per magnetic atom, are from rougher runs with fewer k-points, on the structure relaxed from parallel spins. With the full k-points, and relaxed only where that promised a gain, the best other state lies 1.2 meV per magnetic atom higher. The atoms that count as magnetic here are 1/4 of the Br.", "The ground state's Fermi level lies about 1.3 eV below a gap of about 0.9 eV, with 1 hole between them for every 12 atoms."]}}